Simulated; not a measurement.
{"formula": "TiMnAl2", "space_group": "P4/mmm", "property": "surface energy and work function", "of": {"face": "(1 0 0)", "terminations": ["2 Al, with TiMn at 1.40 Å beneath it as cut", "TiMn, with 2 Al at 1.40 Å beneath it as cut"]}, "method": {"name": "r²SCAN on a slab", "program": "dft"}, "notes": ["The slab's two sides differ, so its energy and stress are their means, and any pair of numbers is in the order of the terminations.", "The slab is bare and stoichiometric. A learned potential (PET-OMat) chose its cut and starting positions, from which r²SCAN relaxed it, with its middle held.", "The remaining notes are on the crystal's structure and ground state.", "r²SCAN can give a metal moments that are too large, or that the real one lacks, and can choose the wrong order."], "caution": "Some of these results are doubtful; see the notes after them.", "values": {"mean_surface_energy_J_per_m2": null, "work_function_eV": null}, "structure": {"cell": {"a": 2.801, "c": 7.616}, "sites": [["Ti", "1a", 0, 0, 0], ["Mn", "1b", 0, 0, 0.5], ["Al", "2h", 0.5, 0.5, 0.2665]], "relaxed_in": "r²SCAN", "starting_structure": "a calculated one from the Alexandria database", "slab": {"atoms": 16, "thickness_A": 11.2, "surface_cell": {"a": 2.8, "b": 7.62, "gamma": 90.0}}}, "ground_state": {"method": "r²SCAN", "program": "dft", "energy_above_hull_meV_per_atom": 25, "magnetic_order": "ferromagnetic", "kind_of_order_is_decided_in_this_method": false}, "notes_on_the_results": {"notes": ["The slab, or the cell that it's set against, may not have kept the crystal's state of spins and orbitals. So its figures are unreliable, and none is given as a value.", "The cut breaks 18.7 Mn–Al (2.66 Å), 18.7 Ti–Al (2.84 Å), 9.4 Al–Al (2.80 Å), 4.7 Mn–Mn (2.80 Å) and 4.7 Ti–Ti (2.80 Å) bonds per nm², for the two new faces together.", "The remaining notes are on the crystal's structure and ground state.", "The magnetic order is undecided, since the lowest states are too close to rank with confidence."], "on_the_method": {"known_error": "None applies, since it gives no value."}}, "run_times": {"this_property": ["The learned potential PET-OMat, first guess at the structure, which DFT may not use (4 atoms): 8 s on 4 vCPUs (AMD EPYC).", "The learned potential PET-OMat, screening and relaxations of candidate slabs, 3 runs (at most 96 atoms): from 26 s (1 face) to 1.7 min (14 faces) on 16 vCPUs, summing to 2.8 min.", "r²SCAN relaxation in a fixed cell, 4 runs (spin-polarised, cell with vacuum): from 35 s (32 atoms, 39 k-points, 4 steps) to 1.8 min (20 atoms, 52 k-points, 5 steps) on 16 vCPUs, summing to 4.0 min.", "r²SCAN single point, 4 runs (spin-polarised): from 29 s (8 atoms, 1,920 k-points) to 91 s (20 atoms, 120 k-points, cell with vacuum) on 16 vCPUs, summing to 3.5 min.", "r²SCAN single point, 4 runs (spin-polarised): from 20 s (4 atoms, 3,600 k-points) to 59 s (4 atoms, 3,480 k-points) on 4 vCPUs (Intel Xeon), summing to 2.9 min.", "Together these used 2.9 vCPU-hours.", "These runs were for 4 cuts of its faces together."]}}